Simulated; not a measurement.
{"formula": "HfZr3Si4", "space_group": "Pm", "property": "optical response and colour of a metal", "method": {"name": "r²SCAN", "program": "dft", "known_error": "In our tests on 21 metals, its reflectance near 633 nm missed the measured one by 4 percentage points in the median, but by 19 to 28 in copper, TiN and AuAl₂, and in an earlier test by 38 in VN."}, "notes": ["The spectrum is that of independent particles, without local fields or spin–orbit coupling. The free electrons' damping isn't calculated, but taken as 0.1 eV. The transitions between bands are smeared by 0.1 eV, and their lifetimes, which would smooth peaks and dips, are left out.", "A reflectance is a flat surface's at normal incidence, and the colour is that of its mirror reflection in daylight. They and ε are means over polarisations. The film is free-standing and has that mean ε, and the sunlight is AM1.5G. The sphere is far smaller than the wavelength, and a value for a range is a mean over photon energy.", "The lowest plasmon is taken as the first energy at which ε₁ rises through zero with an ε₂ under 2, or under 5 if that zero is sharp. The strongest peak of energy loss can lie far higher. Over 8 eV ε₁ often grazes zero, so the plasmon can be many eV wide, and another zero could have counted. Its energy hasn't been tested against measurement."], "structure": {"cell": {"a": 5.295, "b": 3.787, "c": 6.972, "beta": 90.11}, "sites": [["Hf", "1a", 0, 0, 0], ["Zr", "1a", 0.2498, 0, 0.4996], ["Zr", "1b", 0.5007, 0.5, 0.8513], ["Zr", "1b", 0.7505, 0.5, 0.3501], ["Si", "1a", 0.5129, 0, 0.1317], ["Si", "1a", 0.7386, 0, 0.6333], ["Si", "1b", 0.0128, 0.5, 0.7199], ["Si", "1b", 0.2368, 0.5, 0.2164]], "relaxed_in": "r²SCAN", "starting_structure": "a calculated one from the Open Quantum Materials Database"}, "values": {"unscreened_plasma_energy_of_free_electrons_eV": 2.87, "polarisation_of_plasmon_and_onset": "none, as they are those of the mean ε", "lowest_plasmon_eV": 18.23, "interband_onset_eV": null, "reflectance_percent": {"450 nm": 44, "550 nm": 48, "633 nm": 52, "650 nm": 53}, "permittivity_at_633_nm": {"ε1": 0.83, "ε2": 19}, "interband_ε2": {"0.5 eV": 61, "0.75 eV": 47, "1 eV": 39, "1.25 eV": 31, "1.5 eV": 26, "2 eV": 18, "3 eV": 15, "5 eV": 11}, "colour_CIELAB": {"L*": 75, "a*": 2, "b*": 5, "C*": 5}, "sunlight_absorbed_by_an_opaque_piece_percent": 45, "daylight_through_a_10_nm_film_percent": 27, "width_of_hyperbolic_range_eV": 0.0, "absorption_of_a_small_sphere_in_water_um2_per_um3": {"400 to 700 nm": 14, "700 to 1350 nm": 4.9}, "mean_interband_ε2_from_800_to_2500_nm": 40}, "ground_state": {"method": "r²SCAN", "program": "dft", "energy_above_hull_meV_per_atom": 1, "magnetic_order": "none"}, "notes_on_the_results": {"notes": ["The mean ε₁ first rises through zero at 0.39 eV, but with an ε₂ of 76 that is too damped to count as a plasmon. The lowest zero that is sharp, or has little loss, is the plasmon at 18.23 eV.", "The mean ε₂ of the transitions between bands is already over 1 at 0.3 eV, the lowest energy that is looked at, so no onset is given. A clear window, in which it stays under 1 just above the plasmon, is looked for only where the plasmon lies under 5 eV.", "At 633 nm, by axis, ε is −0.29 + 19i along b, 1.3 + 20i at 4° from a and 1.5 + 19i nearly perpendicular to the ab plane.", "The absorption of a small sphere of it in water has no strong, clear peak between 0.5 and 5 eV, but rises to 45 μm² per μm³ by 5 eV. The sphere's plasmon needs ε₁ near −3.5 and a small ε₂.", "From 1.14 eV to 2.02 eV, ε₁ is negative for one polarisation and positive for another, and that is the widest of several such stretches. But to count as hyperbolic it has to be larger in size than ε₂ in both, and no such range is 0.05 eV wide. Within that stretch it comes nearest at 1.32 eV, where ε is −2.8 + 31i along b and 5.4 + 31i along c."]}, "run_times": {"this_property": ["r²SCAN single point with independent-particle optics (8 atoms, 420 k-points, 210-point k-mesh for the optics, 103 bands, k·p interpolation between the k-points): 92 s on 4 vCPUs (AMD EPYC)."]}}